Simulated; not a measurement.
{"material": "amorphous B₁O₀.₃₃N₀.₇₈ on GaN", "family": "amorphous insulators on GaN and silicon carbide", "design": {"channel": "GaN", "host": "B", "guest": null, "share": 0.1, "nitrogen": 0.7}, "what": "one periodic stack of amorphous B₁O₀.₃₃N₀.₇₈ and GaN(0001), with two interfaces", "formula": "Ga120B75H18N183O27", "method": "Quenched from the melt with the learned potential PET-MAD, and partly relaxed in r²SCAN with the channel's inner planes held. The barriers use this stack's line-up, HSE06 edges for the channel, and dielectric-dependent PBE0 edges for the vibrating glass. The channel is two mirrored halves, whose backs are capped with hydrogen and face each other across a gap.", "check_against_measurements": {"summary": "Barriers for holes were compared with 18 photoemission values from three groups, mostly of simple oxides on GaN. A change of insulator within one group's values was 0.63 eV off, against 1.03 eV for predicting no change, but among the metal oxides alone it was hardly better than predicting no change. Barriers for electrons failed the same check (1.6 eV off, no better than no change), and oxynitrides, the interface's own dipole and the other properties are unchecked.", "properties": {"barrier for holes": {"bar": "missed, with an error in a change of 0.63 eV, where 0.5 was allowed and predicting no change gives 1.03", "least_change_taken_as_resolved": "0.65 eV"}}, "failed": {"barrier for electrons": "an error in a change of 1.63 eV, against a bar of 0.50 and 1.60 for predicting no change"}}, "known_limit": "Against 12 measured cases on GaN and SiC, ten of this method's conduction edges were within about 0.8 eV, as often high as low. MgO's was about 3 eV too low, and that of an oxide of Al and Ti 1.5 eV too high. So a change in the barrier for electrons between insulators was no better than predicting none.", "caveats": ["By our own rule, a cell is partly crystallised if its cations' strongest Bragg peak is over half a perfect crystal's. Glassy ones have 0.15 to 0.4 of it, and some lie between.", "The hybrid's gaps of these glasses can miss those of real films by about 2 eV either way. Silica's is 9.9 eV against a measured 8.9 (Afanas'ev and Stesmans, 2000), and MgO's barriers on GaN are 2.3 eV for holes and 0.1 for electrons, against a measured 1.2 and 2.8 (Supardan and colleagues, 2019)."], "quench_ps": 13.8, "partly_crystallised": false, "strongest_bragg_peak_of_the_cations": 0.163, "barriers_ev": {"electrons": null, "holes": null}, "r2scan_gap_at_one_k_point_ev": 0.048, "largest_force_left_ev_angstrom": 0.109, "structure_from_learned_potential": {"lattice_angstrom": [[9.567, 5.524, 0.0], [-9.567, 5.524, 0.0], [0.0, 0.0, 46.913]], "sites_fractional": [["Ga", 0.9981, 0.5011, 0.5911], ["Ga", 0.1657, 0.8393, 0.5968], ["Ga", 0.9969, 0.9996, 0.6014], ["Ga", 0.1718, 0.3416, 0.599], ["Ga", 0.3497, 0.6751, 0.5948], ["Ga", 0.3275, 0.1758, 0.5976], ["Ga", 0.5007, 0.5009, 0.5979], ["Ga", 0.6477, 0.8258, 0.597], ["Ga", 0.494, 0.9988, 0.5922], ["Ga", 0.6413, 0.3138, 0.6015], ["Ga", 0.8262, 0.6575, 0.5974], ["Ga", 0.8357, 0.1767, 0.603], ["N", 0.1717, 0.6699, 0.5858], ["N", 0.3264, 0.0062, 0.5833], ["N", 0.155, 0.1669, 0.5845], ["N", 0.3351, 0.5025, 0.5832], ["N", 0.4993, 0.8387, 0.5785], ["N", 0.4977, 0.3374, 0.5835], ["N", 0.6665, 0.6688, 0.5843], ["N", 0.8261, 0.0004, 0.5893], ["N", 0.6702, 0.1688, 0.5848], ["N", 0.8246, 0.4888, 0.5845], ["N", 0.9923, 0.8305, 0.5848], ["N", 0.0018, 0.3351, 0.5851], ["Ga", 0.1691, 0.6687, 0.542], ["Ga", 0.3322, 0.0015, 0.542], ["Ga", 0.1648, 0.1661, 0.5432], ["Ga", 0.3336, 0.4993, 0.5422], ["Ga", 0.5007, 0.834, 0.5393], ["Ga", 0.5004, 0.334, 0.5425], ["Ga", 0.6663, 0.6669, 0.5426], ["Ga", 0.8326, 0.0006, 0.5446], ["Ga", 0.6693, 0.1689, 0.5432], ["Ga", 0.8298, 0.4979, 0.5423], ["Ga", 0.9982, 0.8336, 0.5431], ["Ga", 0.0002, 0.331, 0.5426], ["N", 0.0, 0.5, 0.5291], ["N", 0.1667, 0.8333, 0.5291], ["N", 0.0, 0.0, 0.5291], ["N", 0.1667, 0.3333, 0.5291], ["N", 0.3333, 0.6667, 0.5291], ["N", 0.3333, 0.1667, 0.5291], ["N", 0.5, 0.5, 0.5291], ["N", 0.6667, 0.8333, 0.5291], ["N", 0.5, 0.0, 0.5291], ["N", 0.6667, 0.3333, 0.5291], ["N", 0.8333, 0.6667, 0.5291], ["N", 0.8333, 0.1667, 0.5291], ["Ga", 0.0, 0.5, 0.4874], ["Ga", 0.1667, 0.8333, 0.4874], ["Ga", 0.0, 0.0, 0.4874], ["Ga", 0.1667, 0.3333, 0.4874], ["Ga", 0.3333, 0.6667, 0.4874], ["Ga", 0.3333, 0.1667, 0.4874], ["Ga", 0.5, 0.5, 0.4874], ["Ga", 0.6667, 0.8333, 0.4874], ["Ga", 0.5, 0.0, 0.4874], ["Ga", 0.6667, 0.3333, 0.4874], ["Ga", 0.8333, 0.6667, 0.4874], ["Ga", 0.8333, 0.1667, 0.4874], ["N", 0.1667, 0.6667, 0.4737], ["N", 0.3333, 1.0, 0.4737], ["N", 0.1667, 0.1667, 0.4737], ["N", 0.3333, 0.5, 0.4737], ["N", 0.5, 0.8333, 0.4737], ["N", 0.5, 0.3333, 0.4737], ["N", 0.6667, 0.6667, 0.4737], ["N", 0.8333, 1.0, 0.4737], ["N", 0.6667, 0.1667, 0.4737], ["N", 0.8333, 0.5, 0.4737], ["N", 0.0, 0.8333, 0.4737], ["N", 1.0, 0.3333, 0.4737], ["Ga", 0.1667, 0.6667, 0.432], ["Ga", 0.3333, 1.0, 0.432], ["Ga", 0.1667, 0.1667, 0.432], ["Ga", 0.3333, 0.5, 0.432], ["Ga", 0.5, 0.8333, 0.432], ["Ga", 0.5, 0.3333, 0.432], ["Ga", 0.6667, 0.6667, 0.432], ["Ga", 0.8333, 1.0, 0.432], ["Ga", 0.6667, 0.1667, 0.432], ["Ga", 0.8333, 0.5, 0.432], ["Ga", 0.0, 0.8333, 0.432], ["Ga", 1.0, 0.3333, 0.432], ["N", 0.0, 0.5, 0.4184], ["N", 0.1667, 0.8333, 0.4184], ["N", 0.0, 0.0, 0.4184], ["N", 0.1667, 0.3333, 0.4184], ["N", 0.3333, 0.6667, 0.4184], ["N", 0.3333, 0.1667, 0.4184], ["N", 0.5, 0.5, 0.4184], ["N", 0.6667, 0.8333, 0.4184], ["N", 0.5, 0.0, 0.4184], ["N", 0.6667, 0.3333, 0.4184], ["N", 0.8333, 0.6667, 0.4184], ["N", 0.8333, 0.1667, 0.4184], ["Ga", 0.0, 0.5, 0.3766], ["Ga", 0.1667, 0.8333, 0.3766], ["Ga", 0.0, 0.0, 0.3766], ["Ga", 0.1667, 0.3333, 0.3766], ["Ga", 0.3333, 0.6667, 0.3766], ["Ga", 0.3333, 0.1667, 0.3766], ["Ga", 0.5, 0.5, 0.3766], ["Ga", 0.6667, 0.8333, 0.3766], ["Ga", 0.5, 0.0, 0.3766], ["Ga", 0.6667, 0.3333, 0.3766], ["Ga", 0.8333, 0.6667, 0.3766], ["Ga", 0.8333, 0.1667, 0.3766], ["N", 0.1667, 0.6667, 0.363], ["N", 0.3333, 1.0, 0.363], ["N", 0.1667, 0.1667, 0.363], ["N", 0.3333, 0.5, 0.363], ["N", 0.5, 0.8333, 0.363], ["N", 0.5, 0.3333, 0.363], ["N", 0.6667, 0.6667, 0.363], ["N", 0.8333, 1.0, 0.363], ["N", 0.6667, 0.1667, 0.363], ["N", 0.8333, 0.5, 0.363], ["N", 0.0, 0.8333, 0.363], ["N", 1.0, 0.3333, 0.363], ["H", 0.3333, 1.0, 0.3412], ["H", 0.1667, 0.1667, 0.3412], ["H", 0.3333, 0.5, 0.3412], ["H", 0.5, 0.8333, 0.3412], ["H", 0.6667, 0.6667, 0.3412], ["H", 0.6667, 0.1667, 0.3412], ["H", 0.8333, 0.5, 0.3412], ["H", 0.0, 0.8333, 0.3412], ["H", 1.0, 0.3333, 0.3412], ["Ga", 0.0046, 0.4932, 0.999], ["Ga", 0.1756, 0.8386, 0.9969], ["Ga", 0.0118, 0.005, 0.003], ["Ga", 0.1701, 0.3323, 0.0034], ["Ga", 0.3434, 0.6681, 0.9979], ["Ga", 0.3462, 0.183, 0.9975], ["Ga", 0.5063, 0.5035, 0.0002], ["Ga", 0.6741, 0.8287, 0.0007], ["Ga", 0.5028, 0.9954, 0.0006], ["Ga", 0.6744, 0.3359, 0.9994], ["Ga", 0.8431, 0.6713, 0.0023], ["Ga", 0.8402, 0.1621, 0.0001], ["N", 0.1731, 0.6687, 0.0111], ["N", 0.339, 0.0084, 0.0119], ["N", 0.1776, 0.1701, 0.0145], ["N", 0.3366, 0.5007, 0.014], ["N", 0.509, 0.8311, 0.014], ["N", 0.5108, 0.3405, 0.0146], ["N", 0.6757, 0.6665, 0.0147], ["N", 0.8383, 0.9959, 0.0154], ["N", 0.6721, 0.1648, 0.0122], ["N", 0.8428, 0.5027, 0.0129], ["N", 0.0113, 0.8355, 0.0147], ["N", 0.0024, 0.328, 0.0155], ["Ga", 0.1677, 0.6675, 0.0538], ["Ga", 0.3332, 0.0015, 0.0542], ["Ga", 0.1689, 0.1672, 0.0559], ["Ga", 0.3343, 0.5011, 0.0554], ["Ga", 0.5011, 0.8326, 0.0553], ["Ga", 0.501, 0.334, 0.0553], ["Ga", 0.6676, 0.6667, 0.0559], ["Ga", 0.8334, 0.9995, 0.0561], ["Ga", 0.6675, 0.1664, 0.0547], ["Ga", 0.8345, 0.4998, 0.055], ["Ga", 0.0021, 0.8335, 0.0558], ["Ga", 0.9997, 0.3324, 0.0562], ["N", 0.0, 0.5, 0.069], ["N", 0.1667, 0.8333, 0.069], ["N", 0.0, 0.0, 0.069], ["N", 0.1667, 0.3333, 0.069], ["N", 0.3333, 0.6667, 0.069], ["N", 0.3333, 0.1667, 0.069], ["N", 0.5, 0.5, 0.069], ["N", 0.6667, 0.8333, 0.069], ["N", 0.5, 0.0, 0.069], ["N", 0.6667, 0.3333, 0.069], ["N", 0.8333, 0.6667, 0.069], ["N", 0.8333, 0.1667, 0.069], ["Ga", 0.0, 0.5, 0.1107], ["Ga", 0.1667, 0.8333, 0.1107], ["Ga", 0.0, 0.0, 0.1107], ["Ga", 0.1667, 0.3333, 0.1107], ["Ga", 0.3333, 0.6667, 0.1107], ["Ga", 0.3333, 0.1667, 0.1107], ["Ga", 0.5, 0.5, 0.1107], ["Ga", 0.6667, 0.8333, 0.1107], ["Ga", 0.5, 0.0, 0.1107], ["Ga", 0.6667, 0.3333, 0.1107], ["Ga", 0.8333, 0.6667, 0.1107], ["Ga", 0.8333, 0.1667, 0.1107], ["N", 0.1667, 0.6667, 0.1244], ["N", 0.3333, 1.0, 0.1244], ["N", 0.1667, 0.1667, 0.1244], ["N", 0.3333, 0.5, 0.1244], ["N", 0.5, 0.8333, 0.1244], ["N", 0.5, 0.3333, 0.1244], ["N", 0.6667, 0.6667, 0.1244], ["N", 0.8333, 1.0, 0.1244], ["N", 0.6667, 0.1667, 0.1244], ["N", 0.8333, 0.5, 0.1244], ["N", 0.0, 0.8333, 0.1244], ["N", 1.0, 0.3333, 0.1244], ["Ga", 0.1667, 0.6667, 0.1661], ["Ga", 0.3333, 1.0, 0.1661], ["Ga", 0.1667, 0.1667, 0.1661], ["Ga", 0.3333, 0.5, 0.1661], ["Ga", 0.5, 0.8333, 0.1661], ["Ga", 0.5, 0.3333, 0.1661], ["Ga", 0.6667, 0.6667, 0.1661], ["Ga", 0.8333, 1.0, 0.1661], ["Ga", 0.6667, 0.1667, 0.1661], ["Ga", 0.8333, 0.5, 0.1661], ["Ga", 0.0, 0.8333, 0.1661], ["Ga", 1.0, 0.3333, 0.1661], ["N", 0.0, 0.5, 0.1797], ["N", 0.1667, 0.8333, 0.1797], ["N", 0.0, 0.0, 0.1797], ["N", 0.1667, 0.3333, 0.1797], ["N", 0.3333, 0.6667, 0.1797], ["N", 0.3333, 0.1667, 0.1797], ["N", 0.5, 0.5, 0.1797], ["N", 0.6667, 0.8333, 0.1797], ["N", 0.5, 0.0, 0.1797], ["N", 0.6667, 0.3333, 0.1797], ["N", 0.8333, 0.6667, 0.1797], ["N", 0.8333, 0.1667, 0.1797], ["Ga", 0.0, 0.5, 0.2214], ["Ga", 0.1667, 0.8333, 0.2214], ["Ga", 0.0, 0.0, 0.2214], ["Ga", 0.1667, 0.3333, 0.2214], ["Ga", 0.3333, 0.6667, 0.2214], ["Ga", 0.3333, 0.1667, 0.2214], ["Ga", 0.5, 0.5, 0.2214], ["Ga", 0.6667, 0.8333, 0.2214], ["Ga", 0.5, 0.0, 0.2214], ["Ga", 0.6667, 0.3333, 0.2214], ["Ga", 0.8333, 0.6667, 0.2214], ["Ga", 0.8333, 0.1667, 0.2214], ["N", 0.1667, 0.6667, 0.2351], ["N", 0.3333, 1.0, 0.2351], ["N", 0.1667, 0.1667, 0.2351], ["N", 0.3333, 0.5, 0.2351], ["N", 0.5, 0.8333, 0.2351], ["N", 0.5, 0.3333, 0.2351], ["N", 0.6667, 0.6667, 0.2351], ["N", 0.8333, 1.0, 0.2351], ["N", 0.6667, 0.1667, 0.2351], ["N", 0.8333, 0.5, 0.2351], ["N", 0.0, 0.8333, 0.2351], ["N", 1.0, 0.3333, 0.2351], ["H", 0.3333, 1.0, 0.2568], ["H", 0.1667, 0.1667, 0.2568], ["H", 0.3333, 0.5, 0.2568], ["H", 0.5, 0.8333, 0.2568], ["H", 0.6667, 0.6667, 0.2568], ["H", 0.6667, 0.1667, 0.2568], ["H", 0.8333, 0.5, 0.2568], ["H", 0.0, 0.8333, 0.2568], ["H", 1.0, 0.3333, 0.2568], ["N", 0.6244, 0.0957, 0.6698], ["B", 0.4426, 0.6034, 0.8422], ["B", 0.4201, 0.7064, 0.688], ["O", 0.972, 0.8772, 0.8765], ["N", 0.8308, 0.413, 0.919], ["B", 0.4737, 0.2757, 0.7395], ["B", 0.5439, 0.0846, 0.6447], ["N", 0.869, 0.5422, 0.7529], ["O", 0.8723, 0.7334, 0.9619], ["O", 0.218, 0.3861, 0.7689], ["O", 0.5703, 0.3515, 0.9192], ["N", 0.7277, 0.2788, 0.8711], ["N", 0.1945, 0.7194, 0.6805], ["B", 0.9823, 0.1022, 0.7683], ["B", 0.5556, 0.4276, 0.7735], ["B", 0.8423, 0.8411, 0.8899], ["B", 0.6897, 0.6678, 0.8273], ["B", 0.8804, 0.6156, 0.8493], ["B", 0.823, 0.2117, 0.7686], ["B", 0.6329, 0.4119, 0.6969], ["B", 0.3052, 0.7068, 0.8271], ["N", 0.5262, 0.7042, 0.7679], ["N", 0.2012, 0.3612, 0.639], ["B", 0.0167, 0.0243, 0.6704], ["N", 0.2292, 0.2421, 0.9147], ["O", 0.6709, 0.7561, 0.8087], ["B", 0.9547, 0.3423, 0.6643], ["B", 0.6196, 0.6609, 0.7554], ["N", 0.3106, 0.8445, 0.9228], ["B", 0.7879, 0.773, 0.9436], ["N", 0.5561, 0.5682, 0.8414], ["N", 0.4694, 0.7158, 0.7176], ["O", 0.5991, 0.1817, 0.8137], ["O", 0.4444, 0.9326, 0.9642], ["B", 0.8607, 0.4312, 0.8868], ["B", 0.2028, 0.1118, 0.9123], ["B", 0.1683, 0.7724, 0.6581], ["N", 0.1278, 0.1675, 0.6749], ["N", 0.0034, 0.4598, 0.8774], ["N", 0.2202, 0.4373, 0.8838], ["N", 0.6572, 0.5694, 0.7689], ["B", 0.209, 0.8634, 0.7991], ["N", 0.1349, 0.8587, 0.9565], ["B", 0.6779, 0.0122, 0.73], ["O", 0.6705, 0.6981, 0.728], ["B", 0.0349, 0.081, 0.8193], ["B", 0.2884, 0.2012, 0.8321], ["B", 0.2767, 0.3904, 0.9063], ["N", 0.7072, 0.0399, 0.856], ["N", 0.0514, 0.4757, 0.7633], ["N", 0.3088, 0.2075, 0.6364], ["O", 0.9792, 0.5453, 0.7046], ["B", 0.4244, 0.6914, 0.7467], ["B", 0.9362, 0.4004, 0.9341], ["N", 0.3604, 0.6788, 0.9564], ["B", 0.9638, 0.6345, 0.73], ["B", 0.5392, 0.7258, 0.7991], ["B", 0.0101, 0.8417, 0.6475], ["O", 0.907, 0.0436, 0.8304], ["B", 0.6449, 0.9182, 0.8772], ["N", 0.5641, 0.3379, 0.8452], ["N", 0.5185, 0.8705, 0.8908], ["O", 0.1165, 0.7027, 0.7416], ["O", 0.1637, 0.3194, 0.9624], ["B", 0.4022, 0.1702, 0.6496], ["N", 0.3581, 0.5785, 0.6695], ["B", 0.0787, 0.5677, 0.857], ["O", 0.5221, 0.5961, 0.966], ["N", 0.2583, 0.8013, 0.8193], ["B", 0.575, 0.1038, 0.7403], ["B", 0.674, 0.2875, 0.7942], ["N", 0.9962, 0.9612, 0.642], ["B", 0.2894, 0.5357, 0.8613], ["N", 0.8477, 0.3129, 0.687], ["B", 0.6981, 0.3744, 0.932], ["B", 0.0826, 0.4118, 0.8934], ["N", 0.5341, 0.3394, 0.714], ["N", 0.4195, 0.3438, 0.7597], ["O", 0.951, 0.0166, 0.7453], ["O", 0.1481, 0.1268, 0.8361], ["B", 0.1054, 0.9073, 0.8815], ["B", 0.8493, 0.4371, 0.6923], ["N", 0.0293, 0.3548, 0.9207], ["N", 0.3568, 0.0788, 0.6742], ["O", 0.7434, 0.8592, 0.9598], ["N", 0.0001, 0.9929, 0.9611], ["B", 0.8116, 0.996, 0.8514], ["B", 0.4849, 0.8425, 0.6438], ["N", 0.082, 0.8447, 0.8125], ["N", 0.2249, 0.2726, 0.7259], ["N", 0.3557, 0.4629, 0.9304], ["B", 0.2188, 0.2484, 0.6492], ["N", 0.0916, 0.4643, 0.6693], ["N", 0.3804, 0.2729, 0.96], ["B", 0.1584, 0.6094, 0.7545], ["N", 0.2567, 0.9621, 0.7242], ["B", 0.7151, 0.1614, 0.8625], ["B", 0.0074, 0.8672, 0.9583], ["B", 0.9369, 0.7643, 0.8066], ["B", 0.9344, 0.8019, 0.6965], ["N", 0.9478, 0.9391, 0.6963], ["N", 0.9237, 0.7377, 0.6693], ["N", 0.9927, 0.4189, 0.9627], ["N", 0.863, 0.2413, 0.6431], ["N", 0.7617, 0.8894, 0.873], ["N", 0.5319, 0.2029, 0.6347], ["B", 0.4962, 0.4189, 0.843], ["N", 0.5503, 1.0, 0.7187], ["B", 0.1766, 0.2194, 0.7017], ["N", 0.4794, 0.1506, 0.7494], ["B", 0.2122, 0.894, 0.9304], ["B", 0.8051, 0.6163, 0.7675], ["N", 0.6446, 0.3352, 0.9609], ["N", 0.1213, 0.8178, 0.6363], ["B", 0.4113, 0.8637, 0.9033], ["O", 0.3532, 0.3405, 0.8379], ["B", 0.9062, 0.4497, 0.7671], ["N", 0.4894, 0.7302, 0.6284], ["B", 0.5484, 0.9777, 0.6884], ["B", 0.4153, 0.5858, 0.9492], ["B", 0.3758, 0.812, 0.9495], ["O", 0.1836, 0.8832, 0.8632], ["B", 0.3033, 0.0162, 0.6973], ["B", 0.2939, 0.3189, 0.9443], ["O", 0.295, 0.6616, 0.7554], ["N", 0.0231, 0.6496, 0.846], ["B", 0.0967, 0.5795, 0.685], ["N", 0.7061, 0.1135, 0.7522], ["O", 0.3646, 0.1405, 0.8228], ["B", 0.3419, 0.0292, 0.7507], ["N", 0.8271, 0.6802, 0.8285], ["O", 0.5006, 0.5181, 0.6372], ["B", 0.4571, 0.6048, 0.6454], ["B", 0.6251, 0.7866, 0.7187], ["B", 0.5166, 0.3155, 0.9479], ["O", 0.6114, 0.3637, 0.7889], ["N", 0.7555, 0.4863, 0.6826], ["B", 0.0821, 0.3607, 0.7677], ["B", 0.8171, 0.6016, 0.6607], ["B", 0.6867, 0.377, 0.8616], ["N", 0.8005, 0.7741, 0.9155], ["O", 0.0484, 0.0799, 0.7902], ["O", 0.7797, 0.5714, 0.6335], ["B", 0.1326, 0.7931, 0.8378], ["O", 0.8962, 0.7459, 0.778], ["N", 0.7343, 0.9318, 0.7182], ["N", 0.8079, 0.3229, 0.782], ["N", 0.9604, 0.2222, 0.7685], ["B", 0.506, 0.214, 0.8275], ["B", 0.8827, 0.9678, 0.7205], ["B", 0.8701, 0.9965, 0.9599], ["N", 0.1804, 0.9803, 0.909], ["B", 0.2208, 0.4699, 0.6593], ["B", 0.2885, 0.3366, 0.7519], ["O", 0.9395, 0.7396, 0.7211], ["N", 0.4876, 0.8421, 0.6746], ["O", 0.8555, 0.1092, 0.9627], ["N", 0.2569, 0.919, 0.7704], ["B", 0.1957, 0.8499, 0.7444], ["N", 0.218, 0.5999, 0.848], ["B", 0.7607, 0.2044, 0.6665], ["N", 0.4818, 0.9542, 0.6304], ["N", 0.8, 0.5083, 0.8696], ["N", 0.4338, 0.6958, 0.8206], ["B", 0.0741, 0.3602, 0.95]]}, "structure_after_r2scan": {"lattice_angstrom": [[9.567, 5.524, 0.0], [-9.567, 5.524, 0.0], [0.0, 0.0, 46.913]], "sites_fractional": [["Ga", 0.9958, 0.499, 0.5919], ["Ga", 0.1622, 0.8365, 0.5974], ["Ga", 0.9932, 0.9953, 0.6017], ["Ga", 0.1684, 0.3378, 0.599], ["Ga", 0.3476, 0.6729, 0.5952], ["Ga", 0.324, 0.1726, 0.5982], ["Ga", 0.4976, 0.4984, 0.5983], ["Ga", 0.6454, 0.8228, 0.5976], ["Ga", 0.4899, 0.9957, 0.5931], ["Ga", 0.6363, 0.3098, 0.6028], ["Ga", 0.8228, 0.6533, 0.5979], ["Ga", 0.8316, 0.1744, 0.6032], ["N", 0.1698, 0.668, 0.5859], ["N", 0.323, 0.0038, 0.5834], ["N", 0.152, 0.1638, 0.5845], ["N", 0.3325, 0.5, 0.5833], ["N", 0.4978, 0.837, 0.5789], ["N", 0.4947, 0.3348, 0.5839], ["N", 0.6636, 0.6659, 0.5845], ["N", 0.8235, 0.9982, 0.5893], ["N", 0.6659, 0.1662, 0.5851], ["N", 0.8227, 0.4866, 0.5846], ["N", 0.9889, 0.827, 0.5848], ["N", 0.9987, 0.3326, 0.5852], ["Ga", 0.1688, 0.6685, 0.5424], ["Ga", 0.3315, 0.0011, 0.5423], ["Ga", 0.1643, 0.1657, 0.5433], ["Ga", 0.3334, 0.4992, 0.5424], ["Ga", 0.5006, 0.834, 0.5397], ["Ga", 0.5001, 0.3337, 0.5429], ["Ga", 0.6661, 0.6667, 0.5429], ["Ga", 0.8321, 0.0003, 0.545], ["Ga", 0.6686, 0.1685, 0.5436], ["Ga", 0.8297, 0.4976, 0.5427], ["Ga", 0.9977, 0.8332, 0.5433], ["Ga", 0.9999, 0.3309, 0.5429], ["N", 0.0, 0.5, 0.5291], ["N", 0.1667, 0.8333, 0.5291], ["N", 0.0, 0.0, 0.5291], ["N", 0.1667, 0.3333, 0.5291], ["N", 0.3333, 0.6667, 0.5291], ["N", 0.3333, 0.1667, 0.5291], ["N", 0.5, 0.5, 0.5291], ["N", 0.6667, 0.8333, 0.5291], ["N", 0.5, 0.0, 0.5291], ["N", 0.6667, 0.3333, 0.5291], ["N", 0.8333, 0.6667, 0.5291], ["N", 0.8333, 0.1667, 0.5291], ["Ga", 0.0, 0.5, 0.4874], ["Ga", 0.1667, 0.8333, 0.4874], ["Ga", 0.0, 0.0, 0.4874], ["Ga", 0.1667, 0.3333, 0.4874], ["Ga", 0.3333, 0.6667, 0.4874], ["Ga", 0.3333, 0.1667, 0.4874], ["Ga", 0.5, 0.5, 0.4874], ["Ga", 0.6667, 0.8333, 0.4874], ["Ga", 0.5, 0.0, 0.4874], ["Ga", 0.6667, 0.3333, 0.4874], ["Ga", 0.8333, 0.6667, 0.4874], ["Ga", 0.8333, 0.1667, 0.4874], ["N", 0.1667, 0.6667, 0.4737], ["N", 0.3333, 1.0, 0.4737], ["N", 0.1667, 0.1667, 0.4737], ["N", 0.3333, 0.5, 0.4737], ["N", 0.5, 0.8333, 0.4737], ["N", 0.5, 0.3333, 0.4737], ["N", 0.6667, 0.6667, 0.4737], ["N", 0.8333, 1.0, 0.4737], ["N", 0.6667, 0.1667, 0.4737], ["N", 0.8333, 0.5, 0.4737], ["N", 0.0, 0.8333, 0.4737], ["N", 1.0, 0.3333, 0.4737], ["Ga", 0.1667, 0.6667, 0.432], ["Ga", 0.3333, 1.0, 0.432], ["Ga", 0.1667, 0.1667, 0.432], ["Ga", 0.3333, 0.5, 0.432], ["Ga", 0.5, 0.8333, 0.432], ["Ga", 0.5, 0.3333, 0.432], ["Ga", 0.6667, 0.6667, 0.432], ["Ga", 0.8333, 1.0, 0.432], ["Ga", 0.6667, 0.1667, 0.432], ["Ga", 0.8333, 0.5, 0.432], ["Ga", 0.0, 0.8333, 0.432], ["Ga", 1.0, 0.3333, 0.432], ["N", 0.0, 0.5, 0.4184], ["N", 0.1667, 0.8333, 0.4184], ["N", 0.0, 0.0, 0.4184], ["N", 0.1667, 0.3333, 0.4184], ["N", 0.3333, 0.6667, 0.4184], ["N", 0.3333, 0.1667, 0.4184], ["N", 0.5, 0.5, 0.4184], ["N", 0.6667, 0.8333, 0.4184], ["N", 0.5, 0.0, 0.4184], ["N", 0.6667, 0.3333, 0.4184], ["N", 0.8333, 0.6667, 0.4184], ["N", 0.8333, 0.1667, 0.4184], ["Ga", 0.0, 0.5, 0.3766], ["Ga", 0.1667, 0.8333, 0.3766], ["Ga", 0.0, 0.0, 0.3766], ["Ga", 0.1667, 0.3333, 0.3766], ["Ga", 0.3333, 0.6667, 0.3766], ["Ga", 0.3333, 0.1667, 0.3766], ["Ga", 0.5, 0.5, 0.3766], ["Ga", 0.6667, 0.8333, 0.3766], ["Ga", 0.5, 0.0, 0.3766], ["Ga", 0.6667, 0.3333, 0.3766], ["Ga", 0.8333, 0.6667, 0.3766], ["Ga", 0.8333, 0.1667, 0.3766], ["N", 0.1667, 0.6667, 0.363], ["N", 0.3333, 1.0, 0.363], ["N", 0.1667, 0.1667, 0.363], ["N", 0.3333, 0.5, 0.363], ["N", 0.5, 0.8333, 0.363], ["N", 0.5, 0.3333, 0.363], ["N", 0.6667, 0.6667, 0.363], ["N", 0.8333, 1.0, 0.363], ["N", 0.6667, 0.1667, 0.363], ["N", 0.8333, 0.5, 0.363], ["N", 0.0, 0.8333, 0.363], ["N", 1.0, 0.3333, 0.363], ["H", 0.3333, 1.0, 0.3412], ["H", 0.1667, 0.1667, 0.3412], ["H", 0.3333, 0.5, 0.3412], ["H", 0.5, 0.8333, 0.3412], ["H", 0.6667, 0.6667, 0.3412], ["H", 0.6667, 0.1667, 0.3412], ["H", 0.8333, 0.5, 0.3412], ["H", 0.0, 0.8333, 0.3412], ["H", 1.0, 0.3333, 0.3412], ["Ga", 0.0025, 0.4939, 0.9991], ["Ga", 0.1726, 0.8384, 0.9972], ["Ga", 0.0093, 0.0052, 0.0029], ["Ga", 0.1679, 0.3325, 0.0034], ["Ga", 0.3411, 0.6683, 0.9981], ["Ga", 0.343, 0.1836, 0.9977], ["Ga", 0.5033, 0.5028, 0.9996], ["Ga", 0.6717, 0.8299, 0.0011], ["Ga", 0.4997, 0.9957, 0.0003], ["Ga", 0.6702, 0.3354, 0.9995], ["Ga", 0.8401, 0.6703, 0.0021], ["Ga", 0.8376, 0.1625, 0.0004], ["N", 0.1714, 0.6688, 0.0113], ["N", 0.3365, 0.0085, 0.012], ["N", 0.1745, 0.17, 0.0147], ["N", 0.3349, 0.501, 0.0138], ["N", 0.5068, 0.8318, 0.014], ["N", 0.5078, 0.3408, 0.0148], ["N", 0.6731, 0.6664, 0.0143], ["N", 0.8367, 0.9965, 0.0155], ["N", 0.6697, 0.1647, 0.0122], ["N", 0.8403, 0.5025, 0.0128], ["N", 0.0078, 0.8354, 0.0146], ["N", 0.0006, 0.3286, 0.0155], ["Ga", 0.1674, 0.6675, 0.0539], ["Ga", 0.333, 0.0016, 0.0542], ["Ga", 0.1686, 0.1671, 0.0559], ["Ga", 0.3342, 0.5011, 0.0553], ["Ga", 0.5008, 0.8328, 0.0554], ["Ga", 0.5005, 0.3342, 0.0554], ["Ga", 0.6671, 0.6664, 0.0557], ["Ga", 0.8333, 0.9995, 0.0561], ["Ga", 0.6669, 0.1663, 0.0546], ["Ga", 0.8341, 0.4999, 0.055], ["Ga", 0.0016, 0.8335, 0.0557], ["Ga", 0.9996, 0.3326, 0.0561], ["N", 0.0, 0.5, 0.069], ["N", 0.1667, 0.8333, 0.069], ["N", 0.0, 0.0, 0.069], ["N", 0.1667, 0.3333, 0.069], ["N", 0.3333, 0.6667, 0.069], ["N", 0.3333, 0.1667, 0.069], ["N", 0.5, 0.5, 0.069], ["N", 0.6667, 0.8333, 0.069], ["N", 0.5, 0.0, 0.069], ["N", 0.6667, 0.3333, 0.069], ["N", 0.8333, 0.6667, 0.069], ["N", 0.8333, 0.1667, 0.069], ["Ga", 0.0, 0.5, 0.1107], ["Ga", 0.1667, 0.8333, 0.1107], ["Ga", 0.0, 0.0, 0.1107], ["Ga", 0.1667, 0.3333, 0.1107], ["Ga", 0.3333, 0.6667, 0.1107], ["Ga", 0.3333, 0.1667, 0.1107], ["Ga", 0.5, 0.5, 0.1107], ["Ga", 0.6667, 0.8333, 0.1107], ["Ga", 0.5, 0.0, 0.1107], ["Ga", 0.6667, 0.3333, 0.1107], ["Ga", 0.8333, 0.6667, 0.1107], ["Ga", 0.8333, 0.1667, 0.1107], ["N", 0.1667, 0.6667, 0.1244], ["N", 0.3333, 1.0, 0.1244], ["N", 0.1667, 0.1667, 0.1244], ["N", 0.3333, 0.5, 0.1244], ["N", 0.5, 0.8333, 0.1244], ["N", 0.5, 0.3333, 0.1244], ["N", 0.6667, 0.6667, 0.1244], ["N", 0.8333, 1.0, 0.1244], ["N", 0.6667, 0.1667, 0.1244], ["N", 0.8333, 0.5, 0.1244], ["N", 0.0, 0.8333, 0.1244], ["N", 1.0, 0.3333, 0.1244], ["Ga", 0.1667, 0.6667, 0.1661], ["Ga", 0.3333, 1.0, 0.1661], ["Ga", 0.1667, 0.1667, 0.1661], ["Ga", 0.3333, 0.5, 0.1661], ["Ga", 0.5, 0.8333, 0.1661], ["Ga", 0.5, 0.3333, 0.1661], ["Ga", 0.6667, 0.6667, 0.1661], ["Ga", 0.8333, 1.0, 0.1661], ["Ga", 0.6667, 0.1667, 0.1661], ["Ga", 0.8333, 0.5, 0.1661], ["Ga", 0.0, 0.8333, 0.1661], ["Ga", 1.0, 0.3333, 0.1661], ["N", 0.0, 0.5, 0.1797], ["N", 0.1667, 0.8333, 0.1797], ["N", 0.0, 0.0, 0.1797], ["N", 0.1667, 0.3333, 0.1797], ["N", 0.3333, 0.6667, 0.1797], ["N", 0.3333, 0.1667, 0.1797], ["N", 0.5, 0.5, 0.1797], ["N", 0.6667, 0.8333, 0.1797], ["N", 0.5, 0.0, 0.1797], ["N", 0.6667, 0.3333, 0.1797], ["N", 0.8333, 0.6667, 0.1797], ["N", 0.8333, 0.1667, 0.1797], ["Ga", 0.0, 0.5, 0.2214], ["Ga", 0.1667, 0.8333, 0.2214], ["Ga", 0.0, 0.0, 0.2214], ["Ga", 0.1667, 0.3333, 0.2214], ["Ga", 0.3333, 0.6667, 0.2214], ["Ga", 0.3333, 0.1667, 0.2214], ["Ga", 0.5, 0.5, 0.2214], ["Ga", 0.6667, 0.8333, 0.2214], ["Ga", 0.5, 0.0, 0.2214], ["Ga", 0.6667, 0.3333, 0.2214], ["Ga", 0.8333, 0.6667, 0.2214], ["Ga", 0.8333, 0.1667, 0.2214], ["N", 0.1667, 0.6667, 0.2351], ["N", 0.3333, 1.0, 0.2351], ["N", 0.1667, 0.1667, 0.2351], ["N", 0.3333, 0.5, 0.2351], ["N", 0.5, 0.8333, 0.2351], ["N", 0.5, 0.3333, 0.2351], ["N", 0.6667, 0.6667, 0.2351], ["N", 0.8333, 1.0, 0.2351], ["N", 0.6667, 0.1667, 0.2351], ["N", 0.8333, 0.5, 0.2351], ["N", 0.0, 0.8333, 0.2351], ["N", 1.0, 0.3333, 0.2351], ["H", 0.3333, 1.0, 0.2568], ["H", 0.1667, 0.1667, 0.2568], ["H", 0.3333, 0.5, 0.2568], ["H", 0.5, 0.8333, 0.2568], ["H", 0.6667, 0.6667, 0.2568], ["H", 0.6667, 0.1667, 0.2568], ["H", 0.8333, 0.5, 0.2568], ["H", 0.0, 0.8333, 0.2568], ["H", 1.0, 0.3333, 0.2568], ["N", 0.6146, 0.0898, 0.6704], ["B", 0.4282, 0.5924, 0.8414], ["B", 0.4099, 0.6989, 0.6882], ["O", 0.9571, 0.8664, 0.8789], ["N", 0.8185, 0.4052, 0.9193], ["B", 0.4639, 0.2626, 0.7398], ["B", 0.5331, 0.0764, 0.6455], ["N", 0.8554, 0.5316, 0.7523], ["O", 0.8665, 0.7334, 0.9614], ["O", 0.2075, 0.3761, 0.7686], ["O", 0.5591, 0.3479, 0.9194], ["N", 0.7177, 0.2719, 0.8714], ["N", 0.186, 0.7156, 0.6811], ["B", 0.971, 0.0917, 0.7683], ["B", 0.5439, 0.4175, 0.7739], ["B", 0.824, 0.8288, 0.89], ["B", 0.6742, 0.6572, 0.8273], ["B", 0.8653, 0.6082, 0.8505], ["B", 0.8122, 0.1989, 0.7685], ["B", 0.621, 0.4002, 0.6966], ["B", 0.2941, 0.7007, 0.8278], ["N", 0.5132, 0.6937, 0.768], ["N", 0.1927, 0.3541, 0.6393], ["B", 0.0022, 0.0151, 0.6704], ["N", 0.2181, 0.2388, 0.9152], ["O", 0.6579, 0.748, 0.8093], ["B", 0.9453, 0.3377, 0.6642], ["B", 0.6064, 0.65, 0.7557], ["N", 0.3011, 0.8406, 0.9231], ["B", 0.7766, 0.7691, 0.9444], ["N", 0.5404, 0.5562, 0.8408], ["N", 0.4559, 0.7035, 0.7177], ["O", 0.5898, 0.1727, 0.8139], ["O", 0.4405, 0.9316, 0.9641], ["B", 0.8437, 0.4172, 0.8869], ["B", 0.1902, 0.1075, 0.9134], ["B", 0.1623, 0.7686, 0.6584], ["N", 0.1114, 0.1592, 0.6748], ["N", 0.9882, 0.4478, 0.8774], ["N", 0.2067, 0.428, 0.8835], ["N", 0.6443, 0.5598, 0.7696], ["B", 0.1973, 0.856, 0.8], ["N", 0.1294, 0.8571, 0.9573], ["B", 0.6644, 0.9975, 0.7306], ["O", 0.6555, 0.684, 0.7282], ["B", 0.0227, 0.068, 0.8194], ["B", 0.2756, 0.1878, 0.8319], ["B", 0.267, 0.3857, 0.9059], ["N", 0.6977, 0.0326, 0.8568], ["N", 0.0386, 0.4642, 0.7622], ["N", 0.2968, 0.1985, 0.637], ["O", 0.9703, 0.5402, 0.7043], ["B", 0.4106, 0.6799, 0.7469], ["B", 0.9255, 0.3955, 0.9342], ["N", 0.3585, 0.6794, 0.9567], ["B", 0.9527, 0.6281, 0.7304], ["B", 0.5258, 0.7156, 0.7991], ["B", 0.9989, 0.8315, 0.6477], ["O", 0.8956, 0.0308, 0.8311], ["B", 0.6318, 0.9083, 0.8771], ["N", 0.5509, 0.3274, 0.8452], ["N", 0.5056, 0.861, 0.891], ["O", 0.1032, 0.6945, 0.742], ["O", 0.1577, 0.3196, 0.9625], ["B", 0.3889, 0.1594, 0.6504], ["N", 0.3468, 0.5725, 0.6691], ["B", 0.0661, 0.5591, 0.8575], ["O", 0.5184, 0.5932, 0.9651], ["N", 0.247, 0.7966, 0.8208], ["B", 0.5637, 0.0903, 0.7411], ["B", 0.6618, 0.2757, 0.7936], ["N", 0.9852, 0.9514, 0.6421], ["B", 0.2758, 0.5247, 0.8605], ["N", 0.8404, 0.3056, 0.6877], ["B", 0.6869, 0.3705, 0.9321], ["B", 0.0701, 0.4026, 0.8931], ["N", 0.5261, 0.3243, 0.7143], ["N", 0.4088, 0.3322, 0.7597], ["O", 0.935, 0.004, 0.7457], ["O", 0.1354, 0.1111, 0.8365], ["B", 0.0927, 0.902, 0.8828], ["B", 0.8405, 0.4297, 0.6932], ["N", 0.0187, 0.3497, 0.9209], ["N", 0.3437, 0.067, 0.6746], ["O", 0.7387, 0.86, 0.9601], ["N", 0.9953, 0.9924, 0.961], ["B", 0.7982, 0.9837, 0.8513], ["B", 0.4792, 0.8371, 0.6444], ["N", 0.0677, 0.8328, 0.8136], ["N", 0.2136, 0.2594, 0.726], ["N", 0.3466, 0.4626, 0.9298], ["B", 0.2054, 0.2388, 0.6498], ["N", 0.0811, 0.4616, 0.668], ["N", 0.3723, 0.276, 0.9607], ["B", 0.1454, 0.5994, 0.7543], ["N", 0.2446, 0.9549, 0.7251], ["B", 0.7062, 0.1551, 0.862], ["B", 0.003, 0.8668, 0.9584], ["B", 0.9219, 0.7523, 0.8073], ["B", 0.9228, 0.7935, 0.6967], ["N", 0.9339, 0.9295, 0.6962], ["N", 0.9137, 0.729, 0.6696], ["N", 0.9869, 0.4192, 0.9625], ["N", 0.8519, 0.2362, 0.6432], ["N", 0.7446, 0.8743, 0.8728], ["N", 0.5199, 0.1937, 0.6352], ["B", 0.4817, 0.4076, 0.8425], ["N", 0.5381, 0.9888, 0.7192], ["B", 0.1613, 0.2099, 0.7019], ["N", 0.4693, 0.1385, 0.7507], ["B", 0.2054, 0.892, 0.9309], ["B", 0.7913, 0.604, 0.7677], ["N", 0.636, 0.3369, 0.9613], ["N", 0.1114, 0.8103, 0.6365], ["B", 0.3993, 0.8594, 0.9028], ["O", 0.3387, 0.327, 0.8377], ["B", 0.8926, 0.437, 0.7659], ["N", 0.4861, 0.7261, 0.6287], ["B", 0.5387, 0.97, 0.6889], ["B", 0.4115, 0.585, 0.9485], ["B", 0.371, 0.8121, 0.9491], ["O", 0.1709, 0.8789, 0.8643], ["B", 0.2899, 0.005, 0.698], ["B", 0.2826, 0.3182, 0.9448], ["O", 0.2824, 0.6544, 0.7557], ["N", 0.0117, 0.6456, 0.8485], ["B", 0.0867, 0.5751, 0.6848], ["N", 0.6934, 0.0972, 0.7532], ["O", 0.3536, 0.129, 0.8227], ["B", 0.3309, 0.0191, 0.7517], ["N", 0.8132, 0.671, 0.8295], ["O", 0.4906, 0.5104, 0.6374], ["B", 0.4483, 0.5984, 0.6456], ["B", 0.6112, 0.7727, 0.7186], ["B", 0.5073, 0.316, 0.948], ["O", 0.6022, 0.3548, 0.789], ["N", 0.7461, 0.4761, 0.6827], ["B", 0.0715, 0.3505, 0.7672], ["B", 0.8081, 0.5931, 0.6612], ["B", 0.6729, 0.368, 0.8613], ["N", 0.7764, 0.7615, 0.916], ["O", 0.0355, 0.0678, 0.7905], ["O", 0.7719, 0.5643, 0.6336], ["B", 0.1217, 0.7879, 0.8392], ["O", 0.885, 0.7315, 0.7788], ["N", 0.7202, 0.9179, 0.7184], ["N", 0.7951, 0.3105, 0.781], ["N", 0.9505, 0.2124, 0.7685], ["B", 0.4952, 0.2041, 0.8272], ["B", 0.8683, 0.9556, 0.7208], ["B", 0.8665, 0.9977, 0.9599], ["N", 0.1692, 0.9766, 0.9101], ["B", 0.2101, 0.4647, 0.6591], ["B", 0.2788, 0.326, 0.7519], ["O", 0.9291, 0.7338, 0.7216], ["N", 0.4811, 0.8348, 0.675], ["O", 0.852, 0.1101, 0.9631], ["N", 0.2431, 0.9093, 0.7712], ["B", 0.1817, 0.8417, 0.7451], ["N", 0.2058, 0.5935, 0.8488], ["B", 0.7517, 0.1985, 0.6673], ["N", 0.4698, 0.946, 0.6312], ["N", 0.7854, 0.4988, 0.8703], ["N", 0.4206, 0.6887, 0.8206], ["B", 0.066, 0.3579, 0.9499]]}, "definitions": "The barrier for holes is the channel's valence edge less the insulator's, and that for electrons is the insulator's conduction edge less the channel's. By our own rule, the glass's valence edge passes over one filled level for every 20 anions, which in oxides usually puts it 0.2 to 0.7 eV under the highest, and with nitrogen can put it further. Its conduction edge passes over up to as many empty levels that are spread over fewer than ten atoms.", "notes_on_the_results": {"why_null": "Most of this design's stacks have no gap, so charge can cross their interfaces and pin the line-up. The mean barriers are left null, as are those of each stack with no gap."}, "run_times": ["r²SCAN and HSE06 on the channel's crystal (4 atoms): 11 s on 16 vCPUs (Intel Xeon).", "melt, quench and vibrations of the glass with PET-MAD, 6 runs (150 atoms): 3,141 to 7,347 s each on 4 vCPUs (AMD EPYC).", "r²SCAN relaxation of the glass in the DFT code, 6 runs (150 atoms): 185 to 853 s each on 16 vCPUs (AMD EPYC, Intel Xeon).", "levels of the glass in the DFT code, once with HSE06 and twice with dielectric-dependent PBE0, 6 runs (150 atoms): 237 to 1,122 s each on 16 vCPUs (AMD EPYC, Intel Xeon).", "melt and quench of the insulator on the channel with PET-MAD, 10 runs (333 atoms): 747 to 1,973 s each on 16 vCPUs (AMD EPYC, Intel Xeon).", "r²SCAN relaxation of the stack in the DFT code, 10 runs (423 atoms): 616 to 1,355 s each on 16 vCPUs (Intel Xeon)."]}